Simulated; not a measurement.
{"formula": "PdGa12Al6", "space_group": "R-3", "property": "electric field gradients and quadrupole couplings", "method": {"name": "r²SCAN", "program": "our DFT code", "known_error": "In our tests on 74 crystals, 83 quadrupole couplings of various elements lay typically 10% from the measured ones, and within 25% four times in five, though small ones can be far off."}, "notes": ["The gradients are for atoms at rest. Vzz is the tensor's principal value of largest size. A coupling is the size of eQVzz/h, for the isotope's tabulated quadrupole moment Q (Stone, IAEA, INDC(NDS)-0833, 2021). A site's number counts its element's sites in the structure's order.", "The gradient at Pd is what is left of large parts that cancel. In our repeats of gradients over 0.3 × 10²¹ V/m² that passed our other checks, our DFT code's and VASP's sizes differed by over a quarter at 3 of 36 sites of Pd and 12 of 55 of Pt."], "caution": "Some of these results are doubtful; see the notes after them.", "values": {"sites": {"Pd": {"Vzz_1e21_V_per_m2": 1.74, "asymmetry": 0.0, "isotope": "105Pd", "quadrupole_coupling_size_MHz": 27.7, "highest_NQR_line_MHz": 8.32}, "Ga1": {"Vzz_1e21_V_per_m2": -4.11, "asymmetry": 0.47, "isotope": "69Ga", "quadrupole_coupling_size_MHz": 17.0, "highest_NQR_line_MHz": 8.81}, "Ga2": {"Vzz_1e21_V_per_m2": -4.22, "asymmetry": 0.59, "isotope": "69Ga", "quadrupole_coupling_size_MHz": 17.4, "highest_NQR_line_MHz": 9.21}, "Al": {"Vzz_1e21_V_per_m2": 1.52, "asymmetry": 0.62, "Vzz_axis": "at 72° to its shortest bond (to Ga)", "isotope": "27Al", "quadrupole_coupling_size_MHz": 5.38, "highest_NQR_line_MHz": 1.52}}}, "structure": {"cell": {"a": 10.777, "c": 10.334}, "sites": [["Pd", "3a", 0, 0, 0], ["Ga", "18f", 0.0543, 0.2527, 0.9343], ["Ga", "18f", 0.056, 0.2625, 0.4386], ["Al", "18f", 0.0347, 0.1655, 0.6921]], "relaxed_in": "r²SCAN", "starting_structure": "a calculated one from the Alexandria database"}, "ground_state": {"method": "r²SCAN", "program": "our DFT code", "energy_above_hull_meV_per_atom": 137, "magnetic_order": "none"}, "notes_on_the_results": {"notes": ["By Löwdin's projections, Al's p orbital along the axis of Vzz holds 0.62 electrons, and the two across it 0.67 each on average. These counts move charge from anions to cations, so they compare only between sites with like neighbours, and to about 0.03 electron. In our tests an imbalance of under 0.2 electron followed the gradient poorly.", "At Pd, Ga1 and Ga2, a coarser mesh of k-points may change the gradient by up to a quarter, or by 0.04 × 10²¹ V/m² where it is small."]}, "run_times": {"this_property": ["Our DFT code, r²SCAN single point with electric field gradients, 2 runs (19 atoms): 24 s (275 k-points) and 35 s (540 k-points) on 16 vCPUs (Intel Xeon).", "Our DFT code, r²SCAN single point (19 atoms, 275 k-points): 30 s on 16 vCPUs (Intel Xeon).", "Together these used 24 vCPU-minutes."]}}